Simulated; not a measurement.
{"formula": "Ca5SeS4", "space_group": "C2/m", "property": "lattice thermal conductivity", "of": {"temperature_K": 600}, "method": {"name": "the phonons' Boltzmann equation with three-phonon, four-phonon and isotope scattering, and wave-like tunnelling between branches, on forces from r²SCAN", "program": "The DFT code, phono3py 4.13 and FourPhonon 1.3, with our own scripts for the force constants", "known_error": "In our test of r²SCAN near 300 K on 44 crystals that are bonded in three dimensions, it lay typically 13% above single crystals' measured values and 50% above polycrystals', and one in ten was off by a factor of 2."}, "notes": ["Se and S are ordered here on sites with like surroundings, over which a real sample may mix them at random. The conductivity is the ordered model's. Scattering by disorder is left out, so the disordered alloy's may be several times lower, above all where it mixes unlike masses.", "The conductivity is a mean over directions, for the perfect lattice as it is at 0 K, whether or not that survives to this temperature.", "The force constants were fitted to the forces in 142 randomly displaced supercells, with Born charges found by perturbation theory with r²SCAN.", "The strongest bonds set the cubic forces' share, which says little of a loosely held atom.", "The carriers' medians are weighted by the heat that each mode carries, and that of the free path needn't be the product of the other two. These medians follow whichever modes still carry the heat, so more scattering can raise them.", "Branches are counted from the lowest at each wavevector.", "The phonons' mesh has 1,050 wavevectors, and a listed mode's share of the heat is that of all its equivalent wavevectors together. The modes nearest Γ also stand for the longer waves that the mesh misses, so their shares, and those of the lowest frequencies, depend on the mesh. The four-phonon rates are sampled at random, so the lifetime and share of a mode that is scattered mostly that way can be far off.", "Tunnelling between branches is in the conductivity, and is left out of the shares of the heat and of the medians.", "An element's sites are numbered in the order in which the structure lists them.", "Wavevectors q are in the reciprocal axes of the conventional cell.", "The remaining notes are on the crystal's structure and ground state.", "The gap in r²SCAN is typically 20 to 30% too narrow, by our tests."], "values": {"conductivity_W_per_m_K": 4.7, "conductivity_by_axis_W_per_m_K": {"a": 4.4, "b": 5.7, "c": 4.4}, "principal_conductivities_W_per_m_K": [3.8, 4.7, 5.7], "isotopically_pure_conductivity_W_per_m_K": 4.8, "conductivity_in_100_nm_grains_W_per_m_K": 3.5, "conductivity_by_axis_within_one_100_nm_grain_W_per_m_K": {"a": 3.3, "b": 4.1, "c": 3.2}, "frequency_below_which_heat_is_carried_in_100_nm_grains_cm-1": {"50%": 101, "90%": 207}, "percent_of_heat_by_the_lowest_three_branches_in_100_nm_grains": 54, "lattice_thermal_diffusivity_mm2_per_s": 2.7, "isochoric_heat_capacity_MJ_per_m3_K": 1.72, "heat_carriers": {"median_free_path_nm": 17, "median_speed_km_per_s": 3.0, "median_lifetime_ps": 5.5, "percent_of_heat_capacity_that_carries_half_the_heat": 1.9}, "frequency_below_which_heat_is_carried_cm-1": {"50%": 78, "90%": 183}, "percent_of_heat_by_frequency_cm-1": {"0 to 25": 8, "25 to 50": 23, "50 to 75": 17, "75 to 100": 14, "100 to 125": 12, "125 to 150": 9, "150 to 175": 6, "175 to 200": 3, "200 to 225": 2, "225 to 250": 1, "over 250": 5}, "percent_of_heat_by_branch": {"1": 36, "2": 16, "3": 14, "4": 5, "5": 4, "6": 3, "7 to 30": 22}, "modes_that_carry_the_most_heat": [{"branch": 1, "at": "q = (0, 1/15, 0)", "equivalent_wavevectors": 2, "frequency_cm-1": 19, "speed_km_per_s": 3.4, "lifetime_ps": 210, "percent_of_heat": 3.7}, {"branch": 2, "at": "q = (1/5, 1/15, −1/7)", "equivalent_wavevectors": 4, "frequency_cm-1": 27, "speed_km_per_s": 3.4, "lifetime_ps": 120, "percent_of_heat": 3.2}, {"branch": 1, "at": "q = (1/5, 1/15, −1/7)", "equivalent_wavevectors": 4, "frequency_cm-1": 27, "speed_km_per_s": 3.3, "lifetime_ps": 110, "percent_of_heat": 3.0}, {"branch": 1, "at": "q = (1/5, 0, −1/7)", "equivalent_wavevectors": 2, "frequency_cm-1": 20, "speed_km_per_s": 3.5, "lifetime_ps": 140, "percent_of_heat": 2.4}, {"branch": 1, "at": "q = (1/5, 2/15, −1/7)", "equivalent_wavevectors": 4, "frequency_cm-1": 41, "speed_km_per_s": 3.2, "lifetime_ps": 54, "percent_of_heat": 1.1}, {"branch": 3, "at": "q = (0, 1/15, 1/7)", "equivalent_wavevectors": 4, "frequency_cm-1": 47, "speed_km_per_s": 6.0, "lifetime_ps": 10, "percent_of_heat": 0.9}, {"branch": 1, "at": "q = (0, 1/15, 2/7)", "equivalent_wavevectors": 4, "frequency_cm-1": 42, "speed_km_per_s": 3.3, "lifetime_ps": 43, "percent_of_heat": 0.9}, {"branch": 3, "at": "q = (1/5, 0, −1/7)", "equivalent_wavevectors": 2, "frequency_cm-1": 35, "speed_km_per_s": 6.1, "lifetime_ps": 17, "percent_of_heat": 0.9}], "heat_capacity_weighted_anharmonic_linewidth_percent_of_frequency": 2.1, "that_linewidth_without_four_phonon_scattering_percent": 1.0, "cubic_forces_at_classical_thermal_displacements_percent_of_harmonic": 24, "four_phonon_percent_of_heat_carrying_phonons_scattering": 16, "tunnelling_percent_of_conductivity": 8}, "structure": {"cell": {"a": 13.471, "b": 4.06, "c": 9.952, "beta": 119.5}, "sites": [["Ca", "2a", 0, 0, 0], ["Ca", "4i", 0.2022, 0, 0.805], ["Ca", "4i", 0.3968, 0, 0.6038], ["Se", "2c", 0, 0, 0.5], ["S", "4i", 0.2004, 0, 0.298], ["S", "4i", 0.4006, 0, 0.0993]], "relaxed_in": "r²SCAN", "starting_structure": "a calculated one from the Alexandria database"}, "ground_state": {"method": "r²SCAN", "program": "dft", "energy_above_hull_meV_per_atom": 6, "magnetic_order": "none"}, "notes_on_the_results": {"notes": ["The direction of the lowest principal value lies 29° from the normal to a and b.", "The conductivity would be 31% higher without four-phonon scattering, and unchanged in the relaxation-time approximation.", "Our own correction for the longest sound waves, which phono3py's mesh samples poorly, gives 8% of the conductivity.", "The grains' walls are taken to scatter every phonon. The conductivity in grains includes 0.38 W/(m K) of tunnelling, which was calculated again with the walls' scattering added to the modes' widths. The values by axis within one grain include tunnelling.", "Tunnelling isn't calculated again for the mean values without four-phonon scattering and with one isotope of each element, but is held at 0.38 W/(m K).", "By the fitted force constants, the lowest optical mode at Γ is 105 cm⁻¹, moving the atoms mostly along b, with 43% of its kinetic energy on Se, 41% on Ca (16% on Ca1 and 13% on Ca2) and 16% on S (16% on S2); and the lowest mode of the waves that double the cell, at q = (0, 0, 1/2), is 62 cm⁻¹, moving the atoms mostly along b, with 42% of its kinetic energy on Se, 41% on Ca (32% on Ca3) and 17% on S (15% on S1). A mode can be low because its atoms are heavy, so these shares needn't show which atom is held most loosely.", "A separate calculation of its harmonic spectrum, by frozen waves, found no imaginary mode at its own wavevectors."]}, "run_times": {"this_property": ["Drawing of randomly displaced supercells: 2 s on 4 vCPUs (AMD EPYC).", "r²SCAN single point, 94 runs: from 6 s (50 atoms, 6 k-points) to 27 s (50 atoms, 24 k-points) on 16 vCPUs (AMD EPYC), summing to 17 min.", "r²SCAN single point, 52 runs: from 12 s (30 atoms, 2×2×2 k-mesh) to 25 s (40 atoms, 6 k-points) on 4 vCPUs (AMD EPYC), summing to 17 min.", "r²SCAN DFPT permittivity and Born charges with their ground state (10 atoms, 48 k-points, further k-points of its own for the field's response): 15 s on 16 vCPUs (AMD EPYC).", "phono3py and FourPhonon, phonon Boltzmann transport with three-phonon scattering and randomly sampled four-phonon processes, after a fit of force constants to given forces (10 atoms, 1,050 three-phonon q-points): 6.3 min on 16 vCPUs (AMD EPYC).", "Together these used 7.4 vCPU-hours."]}}